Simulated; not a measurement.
{"formula": "CeMg2", "space_group": "Fd-3m", "property": "orbital make-up of the electronic states", "method": {"name": "r²SCAN, with Löwdin's projections of the states", "program": "our DFT code", "known_error": "In our tests on 61 crystals, our DFT code and VASP agreed within 0.05 eV on a centre and 1 point on a share nine times in ten, but another choice of orbitals often changes a share by 10 to 60% of itself, and typically moves a centre by 0.1 eV, or by 0.3 for an early metal's d and 0.7 for a metal's p."}, "notes": ["Our DFT code projects the states on free atoms' orbitals, made orthogonal by Löwdin's method, and our own script averages over energy, so counts and shares are approximate.", "A shell's centre is the mean energy of the middle 80% of its filled states, over all its element's atoms, and its marks are the means around their 10% and 90% points. Its count includes its share of the bonds, so a formally empty shell has one too.", "Energies are from the Fermi level, and states are counted down to −12 eV, or −17 for Ce 5d. A shell may have gaps between its marks, so its centre is a mean and needn't be a level. Weight in a distant band can pull a mark far out, and the centre too.", "Densities of states are of both spins, and are converged to about 5%, except beside narrow peaks and in dips. Those at the Fermi level are averaged over about 0.1 eV, so beside a steep edge they take in its tail.", "The rest of the states lies in shells that aren't named, such as most elements' outer s, or in no orbital, as between the atoms. Most metals' empty p shells aren't projected on, so their neighbours' counts and shares take in part of that weight.", "The d shell of Ce is wide enough to take in part of the neighbours' states, so its weight in the filled states and at the Fermi level can be too high.", "These states are calculated without spin–orbit coupling, which would split Ce 4f.", "The remaining notes are on the crystal's structure and ground state.", "r²SCAN leaves the 4f electron of trivalent Ce at the Fermi level, which can make an insulator a metal. A partly filled 4f shell has several states in r²SCAN, and a calculation can end in one that is up to 0.1 eV per atom above the lowest.", "r²SCAN can give a metal moments that are too large, or that the real one lacks, and can choose the wrong order."], "caution": "The crystal's structure or ground state is in some doubt; see the notes after the results.", "values": {"filled_shells": {"Ce 5d": {"electrons_per_atom": 2.7, "centre_eV": -1.12, "lower_mark_eV": -3.1, "upper_mark_eV": -0.2}, "Ce 4f": {"electrons_per_atom": 1.2, "centre_eV": -0.52, "lower_mark_eV": -0.8, "upper_mark_eV": -0.2}}, "states_at_the_fermi_level_per_eV_per_atom": 0.94, "mean_states_per_eV_per_atom_in_ranges_from_the_fermi_level": {"−1.5 to 0 eV": 0.92, "−0.3 to 0 eV": 0.9, "0 to 0.3 eV": 1.31, "0 to 1.5 eV": 2.73}, "shares_at_the_fermi_level_percent": {"Ce 5d": 52, "Ce 4f": 20, "the rest": 28}, "states_at_the_fermi_level_per_eV_per_atom_of_its_element": {"Ce 5d": 1.46, "Ce 4f": 0.56}}, "structure": {"origin_choice": 2, "cell": {"a": 8.722}, "sites": [["Ce", "8a", 0.125, 0.125, 0.125], ["Mg", "16d", 0.5, 0.5, 0.5]], "relaxed_in": "r²SCAN", "starting_structure": "a calculated one from the Materials Project"}, "ground_state": {"method": "r²SCAN", "program": "our DFT code", "energy_above_hull_meV_per_atom": 0, "magnetic_order": "antiferromagnetic", "kind_of_order_is_decided_in_this_method": false}, "notes_on_the_results": {"notes": ["Within 1.5 eV of the Fermi level the density of states, per eV and atom and averaged over about 0.1 eV, is highest (6.14) at +1.45 eV. Within 1.5 eV of the Fermi level it is lowest (0.22) at −1.30 eV.", "The remaining notes are on the crystal's structure and ground state.", "The magnetic order is undecided, since the states that were compared may fill their orbitals differently.", "In its magnetic order, a distortion strains the crystal by up to 0.3% and shifts atoms by up to 0.01 Å, which is averaged out in the structure that is given."]}, "run_times": {"this_property": ["Our DFT code, r²SCAN single point with density of states (12 atoms, 144 k-points, 968-point k-mesh for the density of states, spin-polarised): 2.1 min on 16 vCPUs (AMD EPYC)."]}}